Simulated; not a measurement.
{"formula": "NbPd2Pt3", "space_group": "P2_1/m", "property": "electric field gradients and quadrupole couplings", "method": {"name": "r²SCAN", "program": "our DFT code", "known_error": "These runs use's own PAW data, which differ from the ground state's."}, "notes": ["The gradients are for atoms at rest. Vzz is the tensor's principal value of largest size. A coupling is the size of eQVzz/h, for the isotope's tabulated quadrupole moment Q (Stone, IAEA, INDC(NDS)-0833, 2021). A site's number counts its element's sites in the structure's order.", "Spin–orbit coupling is left out, which can move the gradients at and beside Pt. In our tests it moved some heavy elements' by next to nothing, and Bi's in Bi₂Se₃ by over half."], "caution": "Some of these results are doubtful; see the notes after them.", "values": {"sites": {"Nb": {"Vzz_1e21_V_per_m2": 3.59, "asymmetry": 0.08, "isotope": "93Nb", "quadrupole_coupling_size_MHz": 27.8, "highest_NQR_line_MHz": 4.63}, "Pd1": {"Vzz_1e21_V_per_m2": 4.91, "asymmetry": 0.28, "isotope": "105Pd", "quadrupole_coupling_size_MHz": 78.4, "highest_NQR_line_MHz": 23.1}, "Pd2": {"Vzz_1e21_V_per_m2": -5.32, "asymmetry": 0.32, "isotope": "105Pd", "quadrupole_coupling_size_MHz": 85.0, "highest_NQR_line_MHz": 25.0}, "Pt1": {"Vzz_1e21_V_per_m2": 7.73, "asymmetry": 0.38, "Vzz_axis": "at 47° to its shortest bond (to Nb)"}, "Pt2": {"Vzz_1e21_V_per_m2": -10.5, "asymmetry": 0.17, "Vzz_axis": "at 45° to its shortest bond (to Pd)"}, "Pt3": {"Vzz_1e21_V_per_m2": 11.9, "asymmetry": 0.34, "Vzz_axis": "along a (towards a neighbouring Nb)"}}}, "structure": {"cell": {"a": 5.614, "b": 3.913, "c": 8.387, "beta": 90.32}, "sites": [["Nb", "2e", 0.1304, 0.25, 0.2535], ["Pd", "2e", 0.1241, 0.25, 0.9187], ["Pd", "2e", 0.6257, 0.25, 0.5872], ["Pt", "2e", 0.1205, 0.25, 0.5858], ["Pt", "2e", 0.6319, 0.25, 0.9083], ["Pt", "2e", 0.6323, 0.25, 0.2475]], "relaxed_in": "r²SCAN", "starting_structure": "a calculated one from the Alexandria database"}, "ground_state": {"method": "r²SCAN", "program": "our DFT code", "energy_above_hull_meV_per_atom": 14, "magnetic_order": "none"}, "notes_on_the_results": {"notes": ["By Löwdin's projections in our DFT code, Pt1's d orbitals hold 8.92 electrons, and dxy + dx²−y² − (dxz + dyz)/2 − dz² is 0.00, with z along the axis of Vzz; Pt2's d orbitals hold 8.97 electrons, and dxy + dx²−y² − (dxz + dyz)/2 − dz² is −0.03, with z along the axis of Vzz; Pt3's d orbitals hold 8.97 electrons, and dxy + dx²−y² − (dxz + dyz)/2 − dz² is +0.09, with z along the axis of Vzz. These counts move charge from anions to cations, so they compare only between sites with like neighbours, and to about 0.03 electron. A positive imbalance makes Vzz more positive, but uneven p orbitals, which aren't counted, often outweigh it.", "The gradient at Pd1, Pd2, Pt1, Pt2 and Pt3 is what is left of large parts that cancel. In our repeats of gradients over 0.3 × 10²¹ V/m² that passed our other checks, our DFT code's and VASP's sizes differed by over a quarter at 3 of 36 sites of Pd.", "At Nb, Pd1 and Pd2, a coarser mesh of k-points may change the gradient by up to a quarter, or by 0.04 × 10²¹ V/m² where it is small.", "We haven't compared a gradient at Pt1, Pt2 and Pt3 with measurement, so the known error doesn't cover it."]}, "run_times": {"this_property": ["Our DFT code, r²SCAN single point with electric field gradients (12 atoms, 960 k-points): 56 s on 16 vCPUs (Intel Xeon).", "Our DFT code, r²SCAN single point with electric field gradients on a coarser k-mesh as a check (12 atoms, 500 k-points): 62 s on 4 vCPUs (Intel Xeon).", "Our DFT code, r²SCAN single point (12 atoms, 500 k-points): 26 s on 16 vCPUs (AMD EPYC).", "Together these used 26 vCPU-minutes."]}}